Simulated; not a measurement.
{"formula": "Y2Pd3AgGe4", "space_group": "P-4m2", "property": "Bader charges", "method": {"name": "r²SCAN, with Bader's analysis of the density", "program": "our DFT code", "known_error": "In our tests on over 100 crystals, our DFT code's and VASP's mean charges of an element differed by 0.01 e in the median, and by about 0.3 e at most, in perchlorates, where our DFT code's match a calculation with all the electrons."}, "notes": ["Sites are numbered by element in the order of the structure's list, and are given only where an element's atoms differ by 0.05 e or more.", "A Bader charge is not an oxidation state: in a salt it's usually smaller, and in an alloy it also counts how the atoms share the space.", "Our own script averages the atoms' charges, and gives any maximum of the density on a bond between two like atoms of a non-metal or metalloid to those atoms.", "Electrons between the atoms, as in an electride, count as an atom's unless the density has a maximum there."], "structure": {"cell": {"a": 4.218, "c": 10.484}, "sites": [["Y", "2g", 0, 0.5, 0.2494], ["Pd", "1a", 0, 0, 0], ["Pd", "2g", 0, 0.5, 0.6285], ["Ag", "1b", 0.5, 0.5, 0], ["Ge", "1c", 0.5, 0.5, 0.5], ["Ge", "1d", 0, 0, 0.5], ["Ge", "2g", 0, 0.5, 0.8583]], "relaxed_in": "r²SCAN", "starting_structure": "a calculated one from the Alexandria database"}, "values": {"mean_charges_e": {"Y": 1.78, "Pd": -0.88, "Ag": -0.33, "Ge": -0.15}, "charges_of_unlike_sites_e": {"Pd1": -0.65, "Pd2": -0.99, "Ge1": 0.04, "Ge2": 0.03, "Ge3": -0.33}, "mean_basin_volumes_Å3": {"Y": 16.3, "Pd": 20.7, "Ag": 18.9, "Ge": 18.2}}, "ground_state": {"method": "r²SCAN", "program": "our DFT code", "energy_above_hull_meV_per_atom": 54, "magnetic_order": "none"}, "run_times": {"this_property": ["Our DFT code, r²SCAN single point with Bader charges (10 atoms, 486 k-points): 39 s on 4 vCPUs (AMD EPYC)."]}}